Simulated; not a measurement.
{"material": "amorphous TeO₂", "defect": "Ta in place of Te", "method": "These results are calculated by density functional theory, in the hybrid HSE06 unless a key names another functional. The film is modelled by 6 periodic cells, with no surface, which were chosen from 8 for a low energy and a wide gap. First the learned potential PET-MAD-S 1.6 quenched them from the melt at about 50 K/ps, with springs to keep hot anions from pairing. r²SCAN then aged each by keeping whichever of over 100 local disturbances lowered it, and r²SCAN+rVV10 relaxed it to zero stress. Plain r²SCAN then relaxed its atoms once more. Each site is a random Te atom of a cell. The film only relaxes about the defect, and isn't melted or annealed with it, so an impurity that was there during growth may be bonded otherwise. Our plane-wave PAW DFT code relaxed each charge at fixed volume and spin, first in r²SCAN (500 eV) from distorted starts and from the neighbouring charges' structures, and then in HSE06 (450 eV) from the best of those, at Γ. Spin–orbit coupling and zero-point motion are left out. Charged cells have Kumagai and Oba's correction, and vertical levels that of Gake et al., both in our own code, with the film's dielectric constants from perturbation theory in r²SCAN, at Γ in one to three of its cells.", "known_error": "In our tests, mostly on vacancies, H and main-group guests in oxides and nitrides, a site's thermodynamic level in HSE06 moved by 0.05 eV in VASP at the same structures (root mean square), by 0.2 in a cell four times as large, and by 0.2 with 60% more starts, which moved a mean of six sites by 0.1. Most hardly moved, and a few by 1 eV or more. Those starts moved HSE06's vertical levels by 0.4 eV, and formation energies in both HSE06 and r²SCAN by 0.2, apart from two sites in Si₃N₄. Where we compared them, HSE06's gaps of such cells lay from about 1.5 eV under measured ones (SiO₂ and AlN) to about 1 over (Nb₂O₅), so whether a level near an edge is in a real film's gap isn't settled.", "check_against_measurements": "In HSE06, eleven vertical levels in amorphous oxides were 0.9 eV from measured absorption, photoemission and detrapping energies (root mean square), which misses our bar of 0.6, though an absorption also has the attraction that these leave out. The error in a change was 1.2 eV, against 2.1 for predicting none. HSE06's thermodynamic levels in two silicate glasses failed against redox potentials in melts: under 80% of pairs were in order, and changes were worse than predicting none. A melt compensates each charge and these cells don't, and the errors follow the defect's charge, by about 1 eV for each unit.", "definitions": "A level is the Fermi level at which two relaxed charges are equal in energy, whatever barrier lies between them. A vertical level keeps the atoms of its first charge, and has no attraction between electron and hole. Each method's edges are its own highest filled and lowest empty levels of the same cell with nothing added. They can be tail states, and they and the film's own traps can lie on the miscoordinated atoms that a fast quench leaves. U is the level at which a charge gains an electron less that at which it loses one. It is given only at sites where every carrier is on or beside the defect, and the spin on the Ta changes in both steps with no bond between anions made or broken, so its mean needn't be the difference of the mean levels. A carrier counts as spread if under about half of it lies in a sphere of 15 atoms' volume. So small a cell can't hold a shallow, hydrogen-like state. A state with no unpaired electron is spin-restricted. Each method has its own state of each charge, which is the lowest that it found, except that one with a spread carrier has to be 0.7 eV lower to count, and one with a carrier trapped elsewhere 0.5 eV. Charges that weren't tried can be lower, as the film itself can trap further carriers. A bond is any contact within 0.45 Å of the covalent radii's sum that no third atom bridges at over 80°. Formation energies have the Fermi level at the method's own valence edge, and exchange atoms with bcc Ta and trigonal Te. They leave out what the glass itself gained, where undoing the defect shows a gain. If the Ta held all the change, its formal valence would be the charge plus 4. An atom's spin or share is that in its Voronoi cell.", "charges_tried": ["+1", "0", "−1"], "site": "5 of 6", "place_angstrom": [10.5, 10.14, 9.27], "bonds_of_the_Te_that_was_there_in_r2scan": "O at 1.91, O at 1.96, O at 1.99, O at 2.23 Å", "the_host_cells_atoms_by_number_of_bonds_in_r2scan": {"O": {"1": 1, "2": 65, "3": 2}, "Te": {"3": 4, "4": 25, "5": 5}}, "structure_before_relaxing_made_from_the_r2scan_host": {"lattice_angstrom": [[12.574, 0.032, -0.291], [0.032, 11.665, -0.038], [-0.258, -0.028, 11.181]], "positions_angstrom": {"O1": [0.52, 10.68, 10.92], "O2": [9.91, 9.44, 11.04], "O3": [12.0, 6.35, 7.0], "O4": [8.89, 9.52, 8.34], "O5": [4.93, 3.18, 3.25], "O6": [6.46, -0.12, 7.55], "O7": [4.6, 9.56, 8.52], "O8": [0.68, 1.21, 1.85], "O9": [9.01, 0.64, 2.84], "O10": [11.09, 11.69, 1.12], "O11": [9.61, 11.72, 9.86], "O12": [6.36, 7.55, 6.19], "O13": [-0.22, 10.76, 5.29], "O14": [4.66, 12.08, 9.46], "O15": [1.42, 6.63, 9.07], "O16": [10.98, 7.54, 3.97], "O17": [11.36, 1.47, 5.53], "O18": [5.61, 6.87, 1.09], "O19": [7.03, 4.69, 2.58], "O20": [1.68, 0.6, 4.21], "O21": [7.21, 0.38, 4.92], "O22": [8.12, 9.42, 5.86], "O23": [4.59, 0.65, 3.87], "O24": [3.28, 0.11, 6.55], "O25": [2.53, 8.53, 4.22], "O26": [6.28, 4.88, 5.24], "O27": [0.02, 3.37, 7.54], "O28": [4.79, 9.3, 2.68], "O29": [5.61, 9.98, 0.07], "O30": [5.69, 5.47, 7.79], "O31": [7.09, 2.93, 7.93], "O32": [1.32, 0.84, 9.11], "O33": [3.72, 7.37, 7.41], "O34": [8.34, 7.42, 3.87], "O35": [7.58, 5.13, 9.59], "O36": [7.89, 8.66, 1.48], "O37": [6.65, 11.11, 2.4], "O38": [5.49, 1.29, 0.87], "O39": [0.52, 7.61, 2.52], "O40": [2.51, 8.98, 1.06], "O41": [3.1, 2.18, 10.62], "O42": [5.11, 4.01, 11.7], "O43": [0.84, 6.34, 4.96], "O44": [9.68, 4.63, 2.77], "O45": [0.65, 10.22, 2.67], "O46": [10.0, 9.7, 2.61], "O47": [5.34, 10.16, 5.55], "O48": [10.81, 9.16, 6.41], "O49": [1.93, 9.74, 8.71], "O50": [10.05, 4.81, 7.82], "O51": [2.04, 5.76, 11.63], "O52": [7.14, 1.06, 10.08], "O53": [2.51, 4.11, 2.59], "O54": [10.71, 2.78, 1.19], "O55": [10.77, 4.08, 5.16], "O56": [1.33, 8.16, 6.81], "O57": [4.98, 7.26, 4.18], "O58": [8.3, 6.22, 0.66], "O59": [10.3, 7.45, 8.75], "O60": [10.53, 5.27, -0.52], "O61": [3.19, 4.52, 9.29], "O62": [9.31, 2.81, 9.74], "O63": [8.18, 2.91, 4.42], "O64": [10.93, 11.56, 7.61], "O65": [2.87, 2.57, 7.71], "O66": [3.0, 2.61, 5.1], "O67": [12.52, 3.76, 3.04], "O68": [0.62, 3.38, 0.46], "Te69": [6.67, 8.85, 4.73], "Te70": [9.38, 10.82, 1.13], "Te71": [9.65, 7.74, 2.56], "Te72": [0.66, 9.06, 1.11], "Te73": [5.09, 2.16, 10.44], "Te74": [8.06, 4.77, 4.2], "Te75": [10.74, 3.15, 3.32], "Te76": [2.0, 1.42, 6.29], "Te77": [3.09, 9.16, 7.18], "Te78": [2.12, -0.57, 10.08], "Te79": [0.92, 4.69, 1.84], "Te80": [2.96, 6.22, 10.08], "Te81": [5.95, 10.69, 9.18], "Te82": [5.45, 0.39, 5.89], "Te83": [9.3, 8.22, 6.93], "Te84": [7.28, 1.23, 3.2], "Te85": [7.06, 7.59, 0.18], "Te86": [10.67, 11.23, 5.78], "Te87": [1.27, 6.26, 6.94], "Te88": [11.96, 1.75, 0.25], "Te89": [10.88, 2.98, 6.72], "Te90": [5.0, 6.13, 6.02], "Te91": [8.67, 4.44, 11.09], "Te92": [3.6, 7.85, 2.86], "Te93": [8.45, 1.45, 8.8], "Te94": [0.02, 11.86, 3.44], "Te95": [11.26, 5.83, 8.82], "Te96": [3.37, 2.03, 3.28], "Te97": [0.31, 8.09, 4.4], "Te98": [7.46, 4.74, 7.73], "Te99": [5.14, 4.82, 2.17], "Te100": [1.91, 2.93, 9.31], "Te101": [4.96, 10.93, 1.55], "Ta102": [10.5, 10.14, 9.27]}}, "gap_in_hse06_ev": 3.88, "gap_in_r2scan_ev": 3.06, "levels": [{"charges": "+1/0", "above_valence_edge_in_hse06_ev": 2.56, "below_conduction_edge_in_hse06_ev": 1.32, "above_valence_edge_in_r2scan_ev": 2.03, "notes_on_hse06": ["Here a carrier lies mainly on the film's atoms beyond the defect's first neighbours at charge 0, in a trap that the film has anyway or that the defect made."]}, {"charges": "0/−1", "above_valence_edge_in_hse06_ev": 2.05, "below_conduction_edge_in_hse06_ev": 1.83, "above_valence_edge_in_r2scan_ev": 1.61, "notes_on_hse06": ["Here a carrier lies mainly on the film's atoms beyond the defect's first neighbours at charge 0 and −1, in a trap that the film has anyway or that the defect made."]}, {"charges": "+1/−1", "above_valence_edge_in_hse06_ev": 2.3, "below_conduction_edge_in_hse06_ev": 1.58, "above_valence_edge_in_r2scan_ev": 1.82, "notes_on_hse06": ["Here a carrier lies mainly on the film's atoms beyond the defect's first neighbours at charge −1, in a trap that the film has anyway or that the defect made."]}], "states_in_hse06": [{"charge": "+1", "unpaired_electrons": 0, "lowest_of_the_charges_tried_at_fermi_levels": "below 2.30 eV", "formation_energy_in_r2scan_ev": -7.9, "correction_included_in_hse06_ev": 0.03, "bonds_of_the_added_Ta": "O at 1.91, O at 1.95, O at 1.97, O at 1.98, O at 2.02, O at 2.09 Å", "unpaired_electrons_tried_in_either_method": [0], "starts": {"HSE06": 1, "r²SCAN": 7}, "largest_force_ev_per_angstrom": 0.039, "relaxed_positions_of_atoms_that_moved_over_0.15_angstrom": {"O1": [-0.08, 10.75, 10.44], "O2": [10.06, 9.61, 11.07], "O3": [12.04, 6.13, 7.19], "O4": [9.16, 9.39, 8.36], "O6": [6.21, -0.05, 7.64], "O7": [4.51, 9.41, 8.49], "O9": [8.9, 0.73, 2.64], "O11": [9.68, 11.82, 9.71], "O12": [6.12, 7.79, 5.9], "O14": [4.46, 11.89, 9.6], "O16": [11.23, 7.72, 3.64], "O17": [11.34, 1.43, 5.77], "O18": [5.69, 6.7, 0.83], "O22": [7.95, 9.71, 6.09], "O24": [3.48, 0.24, 6.53], "O25": [2.85, 8.08, 4.46], "O26": [6.41, 4.86, 5.32], "O27": [0.55, 3.38, 6.92], "O28": [4.83, 9.17, 2.79], "O30": [5.91, 5.71, 7.66], "O31": [6.81, 2.9, 7.96], "O32": [1.24, 1.03, 9.05], "O33": [3.46, 7.32, 7.54], "O34": [8.53, 7.77, 4.06], "O38": [5.32, 1.13, 0.88], "O39": [0.96, 7.62, 2.53], "O40": [2.24, 9.14, 0.58], "O42": [5.51, 3.68, 11.66], "O43": [0.7, 6.3, 5.03], "O46": [9.89, 9.87, 2.59], "O47": [5.29, 10.35, 5.52], "O48": [10.62, 8.97, 6.12], "O49": [1.83, 9.91, 8.58], "O50": [9.77, 6.73, 8.19], "O57": [5.04, 6.57, 3.78], "O58": [8.47, 6.27, 0.55], "O59": [11.63, 8.44, 9.14], "O60": [10.57, 5.18, -0.72], "O61": [3.31, 4.62, 9.33], "O62": [9.18, 2.9, 9.49], "O64": [11.33, 11.06, 7.66], "O65": [3.02, 2.58, 7.77], "Te69": [6.71, 9.28, 4.74], "Te70": [9.36, 10.97, 1.09], "Te71": [9.59, 7.93, 2.57], "Te72": [0.55, 8.97, 1.21], "Te76": [2.1, 1.52, 6.37], "Te78": [1.7, -0.52, 10.02], "Te81": [5.77, 10.6, 9.2], "Te82": [5.4, 0.57, 5.94], "Te83": [9.07, 8.22, 6.87], "Te86": [10.74, 11.02, 5.9], "Te89": [11.31, 3.11, 6.6], "Te90": [5.12, 6.14, 5.86], "Te92": [3.73, 7.65, 2.9], "Te95": [11.43, 6.55, 9.02], "Te97": [0.46, 8.06, 4.43], "Te99": [5.21, 4.74, 1.93], "Te100": [2.02, 3.06, 9.31], "Ta102": [10.67, 10.15, 9.34]}}, {"charge": "0", "unpaired_electrons": 1, "carriers": "some trapped elsewhere in the film", "formation_energy_in_r2scan_ev": -5.87, "bonds_of_the_added_Ta": "O at 1.92, O at 1.96, O at 1.99, O at 1.99, O at 2.01, O at 2.03 Å", "atoms_with_most_spin": [{"atom": "Te72", "spin": 0.6, "from_the_added_atom_angstrom": 3.7, "bonds": "O at 1.84, O at 1.96 Å"}, {"atom": "O40", "spin": 0.12, "from_the_added_atom_angstrom": 4.4, "bonds": "Te at 1.84 Å"}], "unpaired_electrons_tried_in_either_method": [1], "starts": {"HSE06": 2, "r²SCAN": 10}, "largest_force_ev_per_angstrom": 0.022, "relaxed_positions_of_atoms_that_moved_over_0.15_angstrom": {"O1": [-0.15, 10.72, 10.35], "O2": [10.0, 9.6, 11.08], "O3": [12.01, 6.18, 7.09], "O4": [9.13, 9.32, 8.38], "O6": [6.17, -0.01, 7.65], "O7": [4.48, 9.44, 8.53], "O8": [0.75, 1.05, 1.76], "O9": [8.87, 0.83, 2.58], "O10": [11.03, 11.84, 1.13], "O11": [9.62, 11.8, 9.73], "O12": [6.14, 7.84, 5.88], "O14": [4.43, 11.92, 9.63], "O15": [1.3, 6.52, 9.03], "O16": [11.36, 7.92, 3.43], "O17": [11.29, 1.44, 5.81], "O18": [5.67, 6.72, 0.84], "O20": [1.72, 0.74, 4.27], "O22": [7.97, 9.75, 6.11], "O24": [3.49, 0.27, 6.53], "O25": [2.96, 8.03, 4.48], "O26": [6.47, 4.91, 5.35], "O27": [0.55, 3.39, 6.89], "O28": [4.86, 9.2, 2.8], "O30": [5.95, 5.77, 7.67], "O31": [6.8, 2.93, 7.96], "O32": [1.24, 1.04, 9.18], "O33": [3.48, 7.33, 7.55], "O34": [8.61, 7.82, 4.07], "O38": [5.32, 1.15, 0.89], "O39": [1.16, 7.53, 2.52], "O40": [2.13, 8.69, 0.11], "O41": [3.09, 2.35, 10.71], "O42": [5.52, 3.67, 11.69], "O43": [0.68, 6.39, 4.97], "O45": [0.86, 10.15, 2.79], "O46": [9.78, 9.95, 2.6], "O47": [5.3, 10.38, 5.52], "O48": [10.62, 8.94, 6.13], "O49": [1.8, 10.0, 8.46], "O50": [9.76, 6.7, 8.13], "O57": [5.13, 6.56, 3.76], "O58": [8.44, 6.25, 0.59], "O59": [11.6, 8.4, 9.13], "O60": [10.56, 5.2, -0.68], "O61": [3.27, 4.67, 9.33], "O62": [9.19, 2.9, 9.48], "O64": [11.22, 11.06, 7.67], "O65": [3.01, 2.57, 7.81], "Te69": [6.75, 9.36, 4.74], "Te70": [9.34, 11.03, 1.06], "Te71": [9.6, 8.01, 2.54], "Te72": [0.5, 8.39, 0.9], "Te75": [10.77, 3.04, 3.19], "Te76": [2.08, 1.53, 6.39], "Te78": [1.64, -0.59, 10.03], "Te80": [2.86, 6.38, 10.08], "Te81": [5.74, 10.62, 9.22], "Te82": [5.39, 0.6, 5.95], "Te83": [9.06, 8.2, 6.85], "Te86": [10.76, 10.99, 5.87], "Te89": [11.3, 3.13, 6.59], "Te90": [5.16, 6.19, 5.86], "Te92": [3.81, 7.64, 2.89], "Te94": [0.19, 11.73, 3.42], "Te95": [11.44, 6.52, 8.95], "Te97": [0.58, 8.18, 4.3], "Te99": [5.2, 4.72, 1.96], "Te100": [2.02, 3.1, 9.34], "Ta102": [10.63, 10.13, 9.35]}}, {"charge": "−1", "unpaired_electrons": 0, "carriers": "some trapped elsewhere in the film", "lowest_of_the_charges_tried_at_fermi_levels": "above 2.30 eV", "formation_energy_in_r2scan_ev": -4.26, "correction_included_in_hse06_ev": 0.13, "bonds_of_the_added_Ta": "O at 1.91, O at 1.96, O at 1.99, O at 2.00, O at 2.01, O at 2.02 Å", "trapped_pairs": [{"what": "a pair of electrons", "mainly_on": [{"atom": "Te72", "share": 0.55, "from_the_added_atom_angstrom": 3.7, "bonds": "O at 1.92, O at 2.01 Å"}]}], "unpaired_electrons_tried_in_either_method": [0, 2], "starts": {"HSE06": 2, "r²SCAN": 16}, "largest_force_ev_per_angstrom": 0.032, "relaxed_positions_of_atoms_that_moved_over_0.15_angstrom": {"O1": [-0.18, 10.75, 10.29], "O2": [9.96, 9.58, 11.08], "O3": [12.04, 6.19, 7.05], "O4": [9.15, 9.27, 8.39], "O6": [6.18, -0.02, 7.67], "O7": [4.43, 9.48, 8.52], "O8": [0.76, 1.05, 1.78], "O9": [8.88, 0.84, 2.59], "O12": [6.16, 7.85, 5.89], "O13": [-0.12, 10.67, 5.43], "O14": [4.42, 11.96, 9.63], "O15": [1.3, 6.47, 9.04], "O16": [11.37, 7.87, 3.33], "O17": [11.29, 1.43, 5.84], "O18": [5.64, 6.74, 0.88], "O20": [1.7, 0.83, 4.32], "O21": [7.23, 0.29, 4.8], "O22": [8.0, 9.74, 6.12], "O23": [4.58, 0.77, 3.97], "O24": [3.51, 0.3, 6.58], "O25": [2.93, 8.07, 4.45], "O26": [6.48, 4.94, 5.38], "O27": [0.57, 3.41, 6.84], "O28": [4.87, 9.23, 2.82], "O29": [5.44, 9.93, 0.1], "O30": [5.97, 5.8, 7.69], "O31": [6.79, 2.93, 7.94], "O32": [1.27, 1.03, 9.09], "O33": [3.54, 7.37, 7.44], "O34": [8.62, 7.8, 4.04], "O38": [5.3, 1.16, 0.9], "O39": [1.19, 7.43, 2.51], "O40": [2.13, 8.19, -0.05], "O41": [3.1, 2.4, 10.7], "O42": [5.53, 3.68, 11.72], "O44": [9.65, 4.47, 2.71], "O45": [1.03, 10.16, 2.88], "O46": [9.77, 9.94, 2.6], "O47": [5.32, 10.39, 5.55], "O48": [10.64, 8.91, 6.12], "O49": [1.77, 9.97, 8.43], "O50": [9.8, 6.68, 8.11], "O51": [2.16, 5.45, 11.57], "O57": [5.1, 6.59, 3.78], "O59": [11.62, 8.35, 9.19], "O60": [10.53, 5.2, -0.66], "O61": [3.32, 4.75, 9.29], "O62": [9.19, 2.88, 9.49], "O64": [11.17, 11.03, 7.67], "O65": [3.05, 2.65, 7.81], "O66": [3.06, 2.74, 5.21], "Te69": [6.76, 9.38, 4.76], "Te70": [9.35, 11.03, 1.06], "Te71": [9.6, 8.0, 2.5], "Te72": [0.39, 8.03, 0.76], "Te75": [10.78, 3.03, 3.18], "Te76": [2.09, 1.58, 6.45], "Te78": [1.61, -0.56, 9.96], "Te80": [2.8, 6.53, 10.19], "Te81": [5.71, 10.64, 9.23], "Te82": [5.39, 0.61, 5.97], "Te83": [9.08, 8.16, 6.86], "Te86": [10.78, 10.95, 5.86], "Te89": [11.32, 3.13, 6.6], "Te90": [5.16, 6.21, 5.9], "Te92": [3.82, 7.67, 2.88], "Te94": [0.24, 11.69, 3.44], "Te95": [11.48, 6.45, 8.94], "Te96": [3.33, 2.13, 3.38], "Te97": [0.6, 8.16, 4.21], "Te99": [5.18, 4.71, 1.99], "Te100": [2.12, 3.29, 9.35], "Ta102": [10.64, 10.09, 9.37]}}]}